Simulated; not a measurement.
{"formula": "Ti3ZnB4", "space_group": "Pmmm", "property": "Bader charges", "method": {"name": "r²SCAN, with Bader's analysis of the density", "program": "our DFT code", "known_error": "In our tests on over 100 crystals, our DFT code's and VASP's mean charges of an element differed by 0.01 e in the median, and by about 0.3 e at most, in perchlorates, where our DFT code's match a calculation with all the electrons."}, "notes": ["Sites are numbered by element in the order of the structure's list, and are given only where an element's atoms differ by 0.05 e or more.", "A Bader charge is not an oxidation state: in a salt it's usually smaller, and in an alloy it also counts how the atoms share the space.", "Our own script averages the atoms' charges, and gives any maximum of the density on a bond between two like atoms of a non-metal or metalloid to those atoms.", "Electrons between the atoms, as in an electride, count as an atom's unless the density has a maximum there."], "structure": {"cell": {"a": 3.026, "b": 3.242, "c": 8.252}, "sites": [["Ti", "1a", 0, 0, 0], ["Ti", "2s", 0.5, 0, 0.3073], ["Zn", "1g", 0, 0.5, 0.5], ["B", "2r", 0, 0.5, 0.2132], ["B", "2t", 0.5, 0.5, 0.1079]], "relaxed_in": "r²SCAN", "starting_structure": "a calculated one, made by putting other elements into a structure from the Materials Project or the Crystallography Open Database and relaxing it with the learned potential PET-OMat"}, "values": {"mean_charges_e": {"Ti": 1.45, "Zn": -0.66, "B": -0.92}, "charges_of_unlike_sites_e": {"Ti1": 1.54, "Ti2": 1.4, "B1": -1.04, "B2": -0.81}, "mean_basin_volumes_Å3": {"Ti": 9.1, "Zn": 16.3, "B": 9.3}}, "ground_state": {"method": "r²SCAN", "program": "our DFT code", "energy_above_hull_meV_per_atom": 14, "magnetic_order": "none"}, "run_times": {"this_property": ["Our DFT code, r²SCAN single point with Bader charges (8 atoms, 1,056 k-points): 22 s on 4 vCPUs (AMD EPYC)."]}}